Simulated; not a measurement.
{"formula": "Ti2SnO6", "space_group": "P-31m", "property": "point defect", "of": {"defect": "interstitial H"}, "method": {"name": "r²SCAN supercell at one k-point, searched from several starting structures in PBEsol, relaxed in VASP, given its energies by single points in our DFT code, corrected for its size, and set against HSE06's band edges", "program": "VASP 6.6.1 for the supercells' structures, with our DFT code for their energies, our DFT code for the band edges and the permittivity, and pydefect 0.10.1 for the correction", "known_error": "Hydrogen's levels were 0.07 eV from measured ones on average in eight semiconductors, though in wide gaps it came out deep where a shallow state is also seen; formation energies were 0.5 eV off for Schottky and Frenkel pairs, nearly all in halides, and a like calculation of neutral oxygen vacancies was 0.8 eV off. All those tests but the oxygen vacancies' had VASP's energies for the supercells, and not our DFT code's. The cells weren't relaxed again in our DFT code, which would usually change the energies only slightly."}, "notes": ["Charges from +1 to −1 were calculated, in a supercell of 72 atoms whose images lie 10.0 Å apart. There, at one mean-value k-point, away from Γ, VASP relaxed nine defect structures with PBEsol, and then, with r²SCAN, the best at each charge that the defect held. A relaxation stops, often at its first step in the second functional, once it is predicted to gain under 4 meV more in the first or 8 meV in the second, and that gain is counted. One that runs out of steps may have up to 50 meV left. The size correction (after Kumagai and Oba) uses a static permittivity of 18 to 58 by axis.", "Only its likeliest places were calculated, so a lower one may have been missed. Only the nearest neighbours are listed, so longer bonds may be left out. In such a compound of Ti, HSE06's gap may be too wide as well as too narrow, and the levels' depths err with it. The edges' error also passes into the formation energies of charged states, and of those with a shallow or localised carrier.", "The remaining notes are on the crystal's structure and ground state.", "The gap in r²SCAN is typically 20 to 30% too narrow, by our tests."], "structure": {"cell": {"a": 5.012, "c": 4.449}, "sites": [["Ti", "2c", "1/3", "2/3", 0], ["Sn", "1b", 0, 0, 0.5], ["O", "6k", 0.3435, 0, 0.2356]], "relaxed_in": "r²SCAN", "starting_structure": "a calculated one from the Alexandria database"}, "values": {"host_band_gap_eV": 3.47, "stable_charges": [1, 0], "transition_levels": [{"charges": "+1/0", "above_valence_band_eV": 3.47, "below_conduction_band_eV": 0.01, "kind": "shallow donor"}], "formation_energy_with_fermi_level_at_valence_band_top_eV": {"+1": -2.62, "0": 0.84}, "formation_energy_with_fermi_level_in_mid_gap_eV": -0.89, "growth_for_these_energies": {"favours_the_defect": "most", "chemical_potentials_from_elements_at_0_K_eV": {"H": -0.71}, "in_equilibrium_with": ["H₂ gas at 1000 K and 1 bar"]}}, "ground_state": {"method": "r²SCAN", "program": "our DFT code", "energy_above_hull_meV_per_atom": 45, "magnetic_order": "none"}, "notes_on_the_results": {"notes": ["Aligned by the mean electrostatic potential, HSE06's valence-band top lies 0.69 eV below r²SCAN's, and its conduction-band bottom 0.39 eV above r²SCAN's, whose gap is 2.39 eV with the supercell's settings. These values leave out spin–orbit coupling, which hardly changes the ground state's gap. Unless it is said below, a deep level stays put while those edges move, so its depth changes by that edge's shift.", "The formation energies and levels are from single points in our DFT code with r²SCAN, at the same k-point, on the structures that VASP relaxed: the perfect cell's and the defect's at a charge of +1. The elements' energies are our DFT code's too, as the chemical potentials are. The structures, the spins, the orbitals that decide which states count and the band masses are VASP's. So are r²SCAN's own gap and band edges above.", "The level (+1/0) is shallow: no deeper state of its electron was found by a search that began in PBEsol, and a hydrogen-like model with a calculated band mass of 0.87 free-electron masses binds it by under 0.01 eV.", "At a charge of +1, it has 1 O at 1.08 Å.", "H₂ is taken as no richer than at 1000 K and 1 bar, and all else is at 0 K. Steam and hydrogen's other gaseous compounds are counted only as solids at 0 K, so in a crystal that hydrogen reduces easily the true formation energy is higher. With the Fermi level less than 2.62 eV above the valence-band top its energy is below zero, so it would form until it had pushed the Fermi level back."]}, "run_times": {"this_property": ["Our DFT code, r²SCAN single point, 3 runs: from 5 s (9 atoms, 5×5×5 k-mesh) to 55 s (72 atoms, 1 k-point) on 4 vCPUs (Intel Xeon), summing to 1.9 min.", "Our DFT code, HSE06 single point with band energies (9 atoms, 5×5×5 k-mesh, bands at 5 k-points): 22 s on 16 vCPUs (AMD EPYC).", "Our DFT code, r²SCAN single point with band energies (9 atoms, 252 k-points, bands at 4 k-points): 5 s on 4 vCPUs (Intel Xeon 6975P-C).", "Our DFT code, r²SCAN DFPT Γ-point phonons, permittivity and Born charges with their ground state (9 atoms, 150 k-points, further k-points of its own for the field's response): 42 s on 4 vCPUs (Intel Xeon 6975P-C).", "pydefect, finite-size charge corrections, 10 runs: 2 to 3 s each on 4 vCPUs (Intel Xeon), summing to 22 s.", "Its runs, timed or not, include those on the perfect crystal, and any on an element, but not those behind its hull of competing phases."]}}